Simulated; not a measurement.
{"formula": "Rb2CmF6", "space_group": "P-62m", "property": "electric field gradients and quadrupole couplings", "method": {"name": "r²SCAN", "program": "dft", "known_error": "In our tests on 74 crystals, none a known magnet or with a U, 83 quadrupole couplings lay typically 10% from the measured ones, but small ones can be far off, and in four salts with nearly degenerate d orbitals Fe's Mössbauer splittings were mostly 1.6 to 3 times too large."}, "notes": ["The gradients are for atoms at rest. Vzz is the tensor's principal value of largest size. A coupling is the size of eQVzz/h, for the isotope's tabulated quadrupole moment Q (Stone, IAEA, INDC(NDS)-0833, 2021). A site's number counts its element's sites in the structure's order.", "Spin–orbit coupling is left out, which can move the gradients at and beside Cm. In our tests it moved some heavy elements' by next to nothing, and Bi's in Bi₂Se₃ by over half.", "The remaining notes are on the crystal's structure and ground state.", "Nearly all the compounds of Cm from which the hull is built are copies of like elements' compounds, so a missing competing phase is likelier than usual.", "A partly filled 5f shell has several states in r²SCAN, and a calculation can end in one that is up to 0.1 eV per atom above the lowest, with another gap and another ranking of the magnetic orders.", "The ground state's moments on curium are the spins alone, without the orbital moments that spin–orbit coupling brings. The real moments on curium, and their order, may be quite different, or they may vanish.", "r²SCAN puts the filled 5f levels of curium too high and the empty ones too low, so the real gap may be much wider than r²SCAN's, as it was by 1.5 to 2 eV in our tests of three dioxides.", "The ground state's two gaps alone don't show whether spin–orbit coupling has inverted the bands.", "With spin–orbit coupling a gap in r²SCAN is usually too narrow, unless the bands are inverted, so it needn't be nearer the real one than the gap without.", "r²SCAN can choose the wrong magnetic order, or give one to a crystal that really has none."], "caution": "The crystal's structure or ground state is in some doubt; see the notes after the results.", "values": {"sites": {"Rb": {"Vzz_1e21_V_per_m2": 6.04, "asymmetry": 0.38, "Vzz_axis": "along c", "isotope": "87Rb", "quadrupole_coupling_size_MHz": 19.5, "highest_NQR_line_MHz": 9.98}, "Cm": {"Vzz_1e21_V_per_m2": null}, "F1": {"Vzz_1e21_V_per_m2": -8.73, "asymmetry": 0.58}, "F2": {"Vzz_1e21_V_per_m2": 7.8, "asymmetry": 0.43}}}, "structure": {"cell": {"a": 6.809, "c": 3.683}, "sites": [["Rb", "2c", "1/3", "2/3", 0], ["Cm", "1b", 0, 0, 0.5], ["F", "3f", 0.2172, 0, 0], ["F", "3g", 0.6736, 0, 0.5]], "relaxed_in": "r²SCAN", "starting_structure": "a guess, made by putting other elements into another crystal's structure, with its cell estimated from like compounds, by learned potentials and a fit to DFT's volumes"}, "ground_state": {"method": "r²SCAN", "program": "dft", "energy_above_hull_meV_per_atom": 31, "magnetic_order": "ferromagnetic", "kind_of_order_is_decided_in_this_method": false}, "notes_on_the_results": {"notes": ["In 10²¹ V/m², Vzz comes out as −1.64 (asymmetry 0.47) at Cm. That isn't given as a value, since the f shell may be partly filled, and this calculation can't be relied on for which of its orbitals are filled.", "The gradients are those of the magnetic state, whose order, uneven filling of the orbitals or slight distortion can give a site a gradient or an asymmetry that the structure's symmetry forbids. Where it makes a site's atoms differ, the largest is given. Vzz runs from −8.73 to −5.86 at F1 and from +4.97 to +7.80 at F2. An NQR line leaves out the hyperfine field of that order, which would split it.", "The remaining notes are on the crystal's structure and ground state.", "The crystal lies 31 meV per atom above another structure of this formula, one built by analogy with a form of Rb₂TbF₆, in space group C2/c.", "The magnetic order is undecided, since the lowest states are too close to rank with confidence.", "A distortion to a lower symmetry strains the crystal by up to 0.8% and shifts atoms by up to 0.05 Å, which is averaged out in the structure that is given."]}, "run_times": {"this_property": ["r²SCAN single point with electric field gradients (9 atoms, 240 k-points, spin-polarised): 1.9 min on 4 vCPUs (Intel Xeon)."]}}